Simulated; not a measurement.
{"formula": "CaVF5", "space_group": "C2/c", "property": "dielectric response", "method": {"name": "r²SCAN+U (U = 1 eV on V) finite displacements for the vibrations and the Born charges, by forces and Berry phases, and HSE06 perturbation theory for the electronic permittivity, at 0 K, in its magnetic order", "program": "dft", "known_error": "In our tests of this method on magnetic insulators in which HSE06 gave a value, most of them with a U, the electronic permittivity was typically 5% from the measured one (12 crystals, whose mean errors reached 10%), and the static one typically 7% (15, many measured at room temperature, whose mean errors reached 21%)."}, "notes": ["Perturbation theory here doesn't take r²SCAN with spin, so the electronic permittivity is HSE06's, on the same structure.", "The indices and the reflectance, at normal incidence, hold well below the gap and above the vibrations, and the polarisability is by Clausius and Mossotti's relation. A single permittivity is a mean over directions, and the single index and the reflectance follow from the mean electronic permittivity. The principal indices are listed lowest first, and the birefringence is their spread.", "Tensors have x along a and y in the plane of a and b, and a Born tensor is that of the atom at its site's listed position, with a row for each direction of the field. An element's sites are numbered in the structure's order.", "The listed frequencies are harmonic, at Γ and transverse, with each degenerate set given once. Stability away from Γ wasn't calculated.", "The remaining notes are on the crystal's structure and ground state.", "In our tests on five chlorides and bromides, the gap in r²SCAN with a U was up to 1.5 eV too narrow. We have tested no fluoride, whose gap may be several eV too narrow.", "r²SCAN+U can choose the wrong magnetic order, or give one to a crystal that really has none."], "structure": {"cell": {"a": 9.045, "b": 6.463, "c": 7.686, "beta": 115.29}, "sites": [["Ca", "4e", 0, 0.4536, 0.25], ["V", "4a", 0, 0, 0], ["F", "4e", 0, 0.0875, 0.25], ["F", "8f", 0.0119, 0.2956, 0.9686], ["F", "8f", 0.2304, 0.02, 0.6193]], "relaxed_in": "r²SCAN+U (U = 1 eV on V)", "starting_structure": "a calculated one from the Materials Project"}, "values": {"static_permittivity": 6.27, "electronic_permittivity": 2.13, "ionic_permittivity": 4.15, "refractive_index": 1.46, "principal_refractive_indices": [1.434, 1.461, 1.478], "birefringence": 0.044, "reflectance_below_the_gap": 0.035, "electronic_polarisability_Å3_per_formula_unit": 6.61, "static_permittivity_tensor": [[5.49, 0, -0.12], [0, 7.7, 0], [-0.12, 0, 5.62]], "electronic_permittivity_tensor": [[2.16, 0, 0.05], [0, 2.14, 0], [0.05, 0, 2.08]], "born_charges_e": [{"site": "Ca", "mean": 2.52, "tensor": [[2.63, 0, 0.13], [0, 2.54, 0], [0.15, 0, 2.38]]}, {"site": "V", "mean": 3.31, "tensor": [[3.48, -0.15, 0.31], [-0.07, 3.43, 0.06], [0.29, 0.15, 3.02]]}, {"site": "F1", "mean": -1.11, "tensor": [[-0.76, 0, 0.57], [0, -0.89, 0], [0.57, 0, -1.69]]}, {"site": "F2", "mean": -1.17, "tensor": [[-0.72, -0.13, 0.14], [-0.1, -1.85, 0.16], [0.13, 0.18, -0.94]]}, {"site": "F3", "mean": -1.19, "tensor": [[-1.95, -0.12, -0.64], [-0.08, -0.69, -0.05], [-0.64, -0.05, -0.92]]}], "infrared_active_frequencies_cm-1": [107, 124, 144, 164, 176, 186, 220, 223, 237, 241, 263, 279, 306, 311, 333, 438, 474, 482, 516, 545, 583], "permittivity_that_each_adds": [0.02, 0.53, 0.53, 0.59, 0.02, 0.08, 0.03, 0.15, 0.45, 0.07, 0.0, 0.28, 0.0, 0.29, 0.07, 0.01, 0.08, 0.35, 0.16, 0.43, 0.01], "other_optical_frequencies_cm-1": [47, 48, 72, 142, 195, 200, 216, 226, 242, 245, 266, 269, 313, 461, 462, 500, 585, 604], "highest_polar_longitudinal_frequency_cm-1": 706}, "ground_state": {"method": "r²SCAN+U", "program": "dft", "energy_above_hull_meV_per_atom": 0, "magnetic_order": "antiferromagnetic"}, "notes_on_the_results": {"notes": ["Of the 4.15 that the ions add to the mean permittivity, 0.59 comes from the vibration at 164 cm⁻¹ (kinetic energy 81% F and 11% Ca), 0.53 from that at 144 cm⁻¹ (50% F and 45% Ca) and 0.53 from that at 124 cm⁻¹ (88% F). The polar vibrations' mean frequency, weighted by what each adds and taken over inverse squares, is 195 cm⁻¹.", "The lowest optical vibration's kinetic energy is 100% F, and the highest one's 97% F.", "The structure's symmetry forbids piezoelectricity.", "For comparison, the crystal was relaxed again and calculated wholly in PBEsol, with a U of 2.4 eV on V. Its volume there is 0.5% smaller. Its gap on the k-mesh is then 1.83 eV. That gives a mean electronic permittivity of 2.35 and a static one of 6.93, with the lowest vibration at 52 cm⁻¹. That relaxation, and any run in PBEsol with phonons or Berry phases, count in this record's times, but not in its values."]}, "run_times": {"this_property": ["r²SCAN+U finite-difference Γ-point phonons with their ground state (14 atoms, 75 k-points, spin-polarised): 7.2 min on 16 vCPUs (AMD EPYC).", "r²SCAN+U single point with Berry-phase polarisation, 22 runs (14 atoms, 144 k-points, spin-polarised): 15 to 34 s each on 16 vCPUs, summing to 9.9 min.", "HSE06 single point (14 atoms, 30 k-points, spin-polarised): 9.5 min on 16 vCPUs (Intel Xeon).", "HSE06 DFPT permittivity and Born charges with their ground state (14 atoms, 30 k-points, further k-points of its own for the field's response, spin-polarised): 4.1 min on 32 vCPUs (Intel Xeon).", "PBEsol+U single point, 4 runs (14 atoms, spin-polarised): from 6 s (30 k-points, light settings) to 20 s (48 k-points) on 4 vCPUs, summing to 47 s.", "PBEsol+U single point (14 atoms, 196 k-points, spin-polarised): 11 s on 16 vCPUs (AMD EPYC).", "PBEsol+U search for the lowest filling of the orbitals, 2 runs (14 atoms, 12 k-points, spin-polarised, light settings): 5 to 44 s each on 4 vCPUs (Intel Xeon).", "PBEsol+U relaxation (14 atoms, 48 k-points, spin-polarised, 5 steps): 15 s on 16 vCPUs (AMD EPYC).", "PBEsol+U single point with band energies, 2 runs (14 atoms, 196 k-points, spin-polarised): 22 s (bands at 189 k-points) and 22 s (bands at 54 k-points) on 16 vCPUs.", "PBEsol+U DFPT Γ-point phonons, permittivity and Born charges with their ground state (14 atoms, 75 k-points, 144-point k-mesh for the field's response in a reduced basis, 600-point k-mesh for the sum of the electric susceptibility, spin-polarised): 20 min on 16 vCPUs (AMD EPYC).", "Together these used 15 vCPU-hours."]}}